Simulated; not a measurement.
{"formula": "Tl2HfBr5Cl", "space_group": "I4mm", "property": "effective masses", "method": {"name": "r²SCAN+rVV10 without spin–orbit coupling or phonons, as the bare bands' conductivity masses, averaged over each edge's carriers at 300 K", "program": "The DFT code and BoltzTraP2 26.3.1", "known_error": "In our tests against HSE06 with spin–orbit coupling, r²SCAN's mean masses were 8% off for the electrons of 12 semiconductors and 13% off for the holes of nine, which were mostly too light."}, "notes": ["A carrier's mass is the harmonic mean over directions.", "The distance to the next band is the least at one k-point, among the states within 0.1 eV of the edge.", "Spin–orbit coupling on its heavy atoms can change the masses markedly.", "Coordinates of k are in the reciprocal axes of the conventional cell.", "The remaining notes are on the crystal's structure and ground state.", "The gap of a halide in r²SCAN+rVV10 is typically 25 to 35% too narrow, by our tests.", "With spin–orbit coupling a gap in r²SCAN+rVV10 is usually too narrow, so it needn't be nearer the real one than the gap without."], "caution": "Some of these results are doubtful; see the notes after them.", "structure": {"cell": {"a": 7.383, "c": 10.113}, "sites": [["Tl", "4b", 0, 0.5, 0], ["Hf", "2a", 0, 0, 0.2509], ["Br", "2a", 0, 0, 0.9944], ["Br", "8c", 0.2494, 0.2494, 0.2465], ["Cl", "2a", 0, 0, 0.4902]], "relaxed_in": "r²SCAN+rVV10", "starting_structure": "a calculated one from the Alexandria database"}, "values": {"electron_mass_mₑ": 1.4, "electron_masses_by_direction_mₑ": {"in the ab plane": 1.0, "along c": 5.2}, "electron_density_of_states_mass_mₑ": 1.7, "effective_density_of_conduction_states_at_300_K_per_cm3": 5.7e+19, "conduction_bottom_at": "Γ", "distance_to_the_next_conduction_band_eV": 0.04, "hole_mass_mₑ": 1.2, "hole_masses_by_direction_mₑ": {"in the ab plane": 1.5, "along c": 0.94}, "hole_density_of_states_mass_mₑ": 4.0, "effective_density_of_valence_states_at_300_K_per_cm3": 2e+20, "valence_top_at": "zone-boundary point k = (0.5, 0.5, 0)", "distance_to_the_next_valence_band_eV": 0.0}, "ground_state": {"method": "r²SCAN+rVV10", "program": "dft", "energy_above_hull_meV_per_atom": 10, "magnetic_order": "none"}, "notes_on_the_results": {"notes": ["With spin–orbit coupling the valence top is at Γ, so the holes' masses may differ from these.", "The remaining notes are on the crystal's structure and ground state.", "The crystal's relaxation moved far from the starting structure.", "The crystal's strongest bonds, judged by their lengths, formed layers before its relaxation, and now form a three-dimensional network."]}, "run_times": {"this_property": ["r²SCAN+rVV10 single point with band energies, 3 runs (9 atoms, 45 k-points): from 15 s (bands at 1 k-point) to 22 s (bands at 27 k-points) on 4 vCPUs (Intel Xeon), summing to 55 s.", "r²SCAN+rVV10 single point with band energies, 4 runs (9 atoms, 45 k-points): from 15 s to 40 s (both of those: bands at 320 k-points) on 16 vCPUs, summing to 1.8 min.", "BoltzTraP2, band interpolation and Boltzmann transport (9 atoms, 6 bands, 403 irreducible k-points): 17 s on 4 vCPUs (AMD EPYC).", "Together these used 34 vCPU-minutes."]}}